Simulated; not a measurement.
{"title": "SiH₃* → SiH* + H₂(g), at the two atoms of one dimer (Ge–SiH₃ and Ge–H) on otherwise H-covered Si(001)-2×1", "sort": "elimination from an adsorbed fragment", "process": "epitaxy on Si from the vapour, or its doping, pretreatment or contamination", "equation": "SiH₃* → SiH* + H₂(g)", "surface": "H-covered Si(001)-2×1: rows of dimers, eight to a cell. Each dangling bond bears H, except at the reacting site. The site is the two atoms of one dimer (Ge and Ge), of which the first bears SiH₃ and the second H. In the equation, * marks a group on the surface.", "series": [{"series": "elimination from an adsorbed fragment, as the reaction changes (crystal: Si; face: (001)-2×1; cover of the other sites: H; site: the two atoms of one dimer; site's atoms: Ge and Ge)", "what_changes": "the reaction", "here": "SiH₃* → SiH* + H₂(g), at the two atoms of one dimer (Ge–SiH₃ and Ge–H)"}, {"series": "elimination from an adsorbed fragment, as the site's atoms change (reaction: SiH₃* → SiH* + H₂(g); crystal: Si; face: (001)-2×1; cover of the other sites: H; site: the two atoms of one dimer)", "what_changes": "the site's atoms", "here": "at the two atoms of one dimer (Ge–SiH₃ and Ge–H)"}, {"series": "elimination from an adsorbed fragment, as the face changes (reaction: SiH₃* → SiH* + H₂(g); crystal: Si; cover of the other sites: H; site's atoms: Ge and Ge)", "what_changes": "the face", "here": "(001)-2×1, at the two atoms of one dimer (Ge–SiH₃ and Ge–H)"}], "method": {"slab": "The slab has 7 atomic layers, and was built at the bulk's r²SCAN+rVV10 lattice constants. Its lowest two layers are held, as is the underside's ending of H. The top's reconstruction and cover were chosen, and weren't tested against others. For this record DFT relaxed all but the 64 held atoms of the slab's 163 (Ge₂Si₁₁₁H₅₀), in a periodic cell of 15.37 by 15.37 Å at 90° (2.36 nm²) that is 27.5 Å high.", "dft": "Plane-wave PAW DFT in our DFT code, with a cutoff of 510 eV (around which the plane waves fade out), the single k-point (0.25, 0.25), Gaussian smearing of 0.02 eV and a dipole correction. Each gas is one molecule in a box, at the same cutoff. Structures were converged on r²SCAN+rVV10's own forces, to 0.03 eV/Å unless a doubt says otherwise, by our optimiser, in which a learned potential only chooses the next point. Each energy is then a single point with a search for lower electronic states, magnetic ones included. The values in HSE06-D3(BJ), rev-vdW-DF2, RPBE and ωB97M-V are such single points on r²SCAN+rVV10's structures, and not those methods' own minima or saddles. RPBE has no dispersion term, so can put a state that dispersion binds, as it does a large adsorbed molecule, far too high.", "search": "Paths were searched with the potential PET-MAD (PET-MAD-S 1.6, learned from r²SCAN without spin), with D3(BJ) added. From 3 choices of reacting atoms it relaxed 112 poses with the bonds half made, tried to climb from 18 of them to saddles, and drove the bonds from 10 other starts, and found 16 paths, repeats included. 4 of the lowest paths were then tried in DFT. The record gives one that runs downhill from the gas if there is one, and otherwise the lowest, preferring those without side reactions. Each saddle has a negative curvature in DFT, and was followed down on both sides. A lower path, or another reaction altogether, may exist.", "clusters": "A value “on a cluster” is the slab's in ωB97M-V, plus the named method's less ωB97M-V's on H16Ge2Si8, which is cut from each structure around the reacting atoms, with H on its 12 cut bonds. A gas is its own cluster. Those runs are our DFT code's, all-electron and scalar-relativistic, with the functionals in x2c-TZVPPall with added diffuse functions, and with no counterpoise correction. CCSD(T) is on restricted Hartree–Fock orbitals, with a frozen core and frozen natural orbitals, in x2c-TZVPPall, and MP2 adds the step to x2c-QZVPPall with diffuse functions, without extrapolating. Whatever the cluster leaves out, such as most of a molecule's binding by dispersion, stays the hybrid's. As a test of the cut, the change from r²SCAN+rVV10 to ωB97M-V in the barrier differs by 0.01 eV between cluster and slab, or 0% of that value.", "zero_point_terms": "They are harmonic, from the vibrations of 5 atoms at and around the reacting bonds, with all the others held. Each is for r²SCAN+rVV10's own states, and needn't suit a method whose value is between others. ", "warnings": "The optimiser's points go through the program's interface for dynamics, which can warn of a trajectory's energy whenever the search jumps to an unrelated structure. A real change of electronic state at a given structure shows against its single point, and is then listed as a doubt."}, "known_errors": ["This sort of step hasn't been checked against measurements. Where 17 of our saddles' energies from the gas were set against experiments, mostly for small molecules on silicon and metals, r²SCAN+rVV10 was off by 0.38 eV on average (70% of their mean size), and too low in 16. On the same structures the error was 0.30 eV (55%) in rev-vdW-DF2, 0.28 eV (51%) in RPBE.", "In 94 random steps of this kind, a second search with two to four times the tries found a path more than 0.1 eV lower, or one with no barrier, in 6, where barriers averaged 1.0 eV. Six slower ones hadn't ended, and neither search can find a mechanism that wasn't among its routes.", "On our structures, mostly of non-metals, VASP's single points repeated 133 of r²SCAN+rVV10's barriers to 0.008 eV on average (1% of their mean size), and 159 reaction energies to 0.012 eV (1%). A finer k-mesh moved such values by under 0.01 eV on average (under 1%), and by 0.17 eV at most.", "Energies are electronic ones, extrapolated to no smearing, with no zero-point, thermal or entropy terms and no spin–orbit coupling. They hold for this slab and coverage, and the slab's size wasn't varied for this case."], "doubts": ["Some of these results are doubtful; see the notes after them."], "reacting_bonds": {"site_and_mechanism": "the group's H leaves with one of its own H atoms", "bonds_to_form": ["H162–H161"], "bonds_to_break": ["Si160–H162", "Si160–H161"]}, "outcome": "Two saddles were found on the path.", "values": [{"quantity": "barrier", "definition": "The energy of saddle 1 less that of the surface before the step. It's the path's largest rise from a minimum to a later saddle.", "eV": {"r²SCAN+rVV10": 2.15, "CCSD(T) on a cluster": 2.33, "HSE06-D3(BJ)": 2.19, "rev-vdW-DF2": 2.04, "RPBE": 2.12, "ωB97M-V": 2.28}, "agreement": "The slab's 4 methods with dispersion span 0.24 eV, or 11% of r²SCAN+rVV10's value.", "zero_point_term_to_add_eV": {"r²SCAN+rVV10": -0.11}}, {"quantity": "reverse barrier", "definition": "The energy of saddle 1 less that of the path's end. It's the largest such rise on the way back from the path's end.", "eV": {"r²SCAN+rVV10": 0.21, "CCSD(T) on a cluster": 0.34, "HSE06-D3(BJ)": 0.31, "rev-vdW-DF2": 0.35, "RPBE": 0.29, "ωB97M-V": 0.23}, "agreement": "The slab's 4 methods with dispersion span 0.14 eV, or 67% of r²SCAN+rVV10's value.", "zero_point_term_to_add_eV": {"r²SCAN+rVV10": 0.01}}, {"quantity": "reaction energy", "definition": "The energy of the products apart less that of the surface before the step. It's negative where the step releases energy. The surface after was relaxed from this path's end, and may not be in its lowest form.", "eV": {"r²SCAN+rVV10": 1.99, "CCSD(T) on a cluster": 2.06, "HSE06-D3(BJ)": 1.97, "rev-vdW-DF2": 1.75, "RPBE": 1.78, "ωB97M-V": 2.14}, "agreement": "The slab's 4 methods with dispersion agree on the sign, and span 0.39 eV, or 20% of r²SCAN+rVV10's value. RPBE, without dispersion, has the same sign as r²SCAN+rVV10.", "zero_point_term_to_add_eV": {"r²SCAN+rVV10": -0.17}}, {"quantity": "reaction energy before anything leaves", "definition": "The energy of the path's end less that of the surface before the step.", "eV": {"r²SCAN+rVV10": 1.94, "CCSD(T) on a cluster": 1.99, "HSE06-D3(BJ)": 1.88, "rev-vdW-DF2": 1.69, "RPBE": 1.83, "ωB97M-V": 2.04}, "agreement": "The slab's 4 methods with dispersion agree on the sign, and span 0.35 eV, or 18% of r²SCAN+rVV10's value. RPBE, without dispersion, has the same sign as r²SCAN+rVV10.", "zero_point_term_to_add_eV": {"r²SCAN+rVV10": -0.12}}, {"quantity": "desorption energy of what leaves", "definition": "The energy of the products apart less that of the path's end. It includes the surface's relaxation afterwards, and no barrier to it was searched for.", "eV": {"r²SCAN+rVV10": 0.05, "CCSD(T) on a cluster": 0.08, "HSE06-D3(BJ)": 0.09, "rev-vdW-DF2": 0.06, "RPBE": -0.05, "ωB97M-V": 0.09}, "agreement": "The slab's 4 methods with dispersion agree on the sign, and span 0.04 eV. RPBE, without dispersion, has the opposite sign to r²SCAN+rVV10.", "zero_point_term_to_add_eV": {"r²SCAN+rVV10": -0.05}}], "rate_constants": {"about": "log₁₀ of rates in s⁻¹ over one saddle at one site, by harmonic transition-state theory. Each takes its method's energies, and r²SCAN+rVV10's quantum vibrations of the atoms that the zero-point terms cover, with those under 50 cm⁻¹ raised to that. The spread is that of the methods with dispersion. It isn't the whole error, since tunnelling, other paths, anharmonic motion and the other atoms' entropy are left out. None is given where a barrier is too low for the theory, or from a molecule that the method binds by under 3kT. They haven't been checked against measurements, and aren't rates of growth or etching.", "tables": [{"of": "From the surface before the step over saddle 1.", "rates": [{"celsius": 400, "log10_per_second": {"r²SCAN+rVV10": -2.2, "CCSD(T) on a cluster": -3.6, "HSE06-D3(BJ)": -2.6, "rev-vdW-DF2": -1.4, "RPBE": -2.0, "ωB97M-V": -3.2}, "spread_in_decades": 2.2}, {"celsius": 600, "log10_per_second": {"r²SCAN+rVV10": 1.4, "CCSD(T) on a cluster": 0.3, "HSE06-D3(BJ)": 1.1, "rev-vdW-DF2": 2.0, "RPBE": 1.5, "ωB97M-V": 0.6}, "spread_in_decades": 1.7}, {"celsius": 800, "log10_per_second": {"r²SCAN+rVV10": 3.6, "CCSD(T) on a cluster": 2.8, "HSE06-D3(BJ)": 3.4, "rev-vdW-DF2": 4.1, "RPBE": 3.8, "ωB97M-V": 3.0}, "spread_in_decades": 1.3}, {"celsius": 1000, "log10_per_second": {"r²SCAN+rVV10": 5.2, "CCSD(T) on a cluster": 4.5, "HSE06-D3(BJ)": 5.0, "rev-vdW-DF2": 5.6, "RPBE": 5.3, "ωB97M-V": 4.7}, "spread_in_decades": 1.1}]}]}, "notes": ["Where two minima follow each other on the path, the saddle between them wasn't located. They can differ in conformation or in bonding."], "states": {"about": "All of these are r²SCAN+rVV10's, unless a key names another method. An atom's number is its place in the cell, and a bonded neighbour is any atom within about 1.3 times the sum of the covalent radii, which at a saddle can be a mere contact. Energies count from the surface before the step, with any arriving gas far away. An imaginary wavenumber is from DFT's curvature along a direction that the optimiser's model gave, so its size is a lower limit. Stiff vibrations are the harmonic ones above 1300 cm⁻¹, of the atoms around the reacting bonds alone. Bader's charges are left out where their basins were doubtful, and on a slab with covalent bonds between like atoms, where their signs can mislead. Löwdin's are on another scale, and are too positive by the electrons that their orbitals miss, as their mean shows. A slab's gap and edges are those of the whole thin slab at its k-points, surface states and underside included, so they aren't the material's own. Those points omit Γ, so they can overstate even the slab's gap, and serve only to compare states. Where a molecule has no bound empty level, its LUMO is a state of its box. The dipole is the whole cell's, and is positive where its positive end is on top.", "in_order": [{"state": "the surface before the step", "is": "a minimum", "energy_eV": 0.0, "lengths_Å": {"H162–H161": 2.42, "Si160–H162": 1.48, "Si160–H161": 1.49}, "stiff_vibrations_per_cm": [2204, 2218, 2218], "bonded_neighbours_Å": {"Si160": "H162 1.48, H163 1.48, H161 1.49, Ge11 2.37", "H161": "Si160 1.49", "H162": "Si160 1.48"}, "loewdin_charges_e": {"Si160": 0.44, "H161": -0.07, "H162": -0.06, "mean of all atoms": 0.04}, "gap_eV": {"r²SCAN+rVV10": 1.99, "HSE06-D3(BJ)": 2.44}, "band_edges_from_the_vacuum_eV": {"r²SCAN+rVV10": {"highest_filled": -5.36, "lowest_empty": -3.37}, "HSE06-D3(BJ)": {"highest_filled": -5.61, "lowest_empty": -3.17}}, "dipole_e_Å": 0.22}, {"state": "the path's start", "is": "a minimum", "energy_eV": 0.0, "lengths_Å": {"H162–H161": 2.42, "Si160–H162": 1.49, "Si160–H161": 1.48}}, {"state": "saddle 1", "is": "a saddle", "energy_eV": 2.15, "lengths_Å": {"H162–H161": 1.1, "Si160–H162": 1.64, "Si160–H161": 1.55}, "angles_deg": {"Si160–H162–H161": 65, "Si160–H161–H162": 74}, "imaginary_wavenumber_per_cm": 922, "stiff_vibrations_per_cm": [1711, 2016, 2141], "bonded_neighbours_Å": {"Si160": "H163 1.50, H161 1.55, H162 1.64, Ge11 2.40", "H161": "Si160 1.55", "H162": "Si160 1.64"}, "loewdin_charges_e": {"Si160": 0.1, "H161": 0.07, "H162": 0.1, "mean of all atoms": 0.04}, "gap_eV": {"r²SCAN+rVV10": 1.97, "HSE06-D3(BJ)": 2.42}, "dipole_e_Å": 0.19}, {"state": "intermediate 1", "is": "a minimum", "energy_eV": 2.08, "lengths_Å": {"H162–H161": 0.85, "Si160–H162": 1.78, "Si160–H161": 1.69}}, {"state": "intermediate 2", "is": "a minimum", "energy_eV": 2.07, "lengths_Å": {"H162–H161": 0.84, "Si160–H162": 1.8, "Si160–H161": 1.72}}, {"state": "saddle 2", "is": "a saddle", "energy_eV": 2.14, "lengths_Å": {"H162–H161": 0.77, "Si160–H162": 2.2, "Si160–H161": 2.09}, "angles_deg": {"Si160–H162–H161": 71, "Si160–H161–H162": 88}, "imaginary_wavenumber_per_cm": 94, "stiff_vibrations_per_cm": [2036, 3982], "bonded_neighbours_Å": {"Si160": "H163 1.52, Ge11 2.37", "H161": "H162 0.77", "H162": "H161 0.77"}, "loewdin_charges_e": {"Si160": 0.13, "H161": 0.08, "H162": 0.11, "mean of all atoms": 0.04}, "gap_eV": {"r²SCAN+rVV10": 1.98, "HSE06-D3(BJ)": 2.44}, "dipole_e_Å": 0.27}, {"state": "the path's end", "is": "a minimum", "energy_eV": 1.94, "lengths_Å": {"H162–H161": 0.74, "Si160–H162": 3.99, "Si160–H161": 4.32}, "stiff_vibrations_per_cm": [2003, 4385], "bonded_neighbours_Å": {"Si160": "H163 1.52, Ge11 2.32, Ge12 2.46", "H161": "H162 0.74", "H162": "H161 0.74"}, "loewdin_charges_e": {"Si160": -0.01, "H161": 0.04, "H162": 0.02, "mean of all atoms": 0.04}, "gap_eV": {"r²SCAN+rVV10": 1.38, "HSE06-D3(BJ)": 1.82}, "dipole_e_Å": 0.01, "other_bonds_since_the_reactants": "Ge12–Si160 formed, and Ge11–Ge12 parted"}, {"state": "the surface after the step", "is": "a minimum", "stiff_vibrations_per_cm": [2011], "bonded_neighbours_Å": {"Si160": "H163 1.52, Ge11 2.32, Ge12 2.45"}, "loewdin_charges_e": {"Si160": -0.01, "mean of all atoms": 0.04}, "gap_eV": {"r²SCAN+rVV10": 1.35, "HSE06-D3(BJ)": 1.79}, "band_edges_from_the_vacuum_eV": {"r²SCAN+rVV10": {"highest_filled": -5.35, "lowest_empty": -4.0}, "HSE06-D3(BJ)": {"highest_filled": -5.58, "lowest_empty": -3.79}}, "dipole_e_Å": 0.01, "other_bonds_since_the_reactants": "Ge12–Si160 formed, and Ge11–Ge12 parted"}, {"state": "the leaving gas", "is": "a molecule of H₂", "lengths_Å": {"H162–H161": 0.74}, "stiff_vibrations_per_cm": [4426], "bonded_neighbours_Å": {"H161": "H162 0.74", "H162": "H161 0.74"}, "loewdin_charges_e": {"H161": 0.04, "H162": 0.04, "mean of all atoms": 0.04}, "homo_lumo_gap_eV": {"r²SCAN+rVV10": 10.91, "HSE06-D3(BJ)": 11.49}}]}, "structures": {"about": "Positions in Å of the reacting groups and the atoms that hold them, with the vacuum along +z. The slab is periodic in its plane, so two bonded atoms may be printed a cell apart. The minima and saddles are r²SCAN+rVV10's.", "the path's start": "Ge11 8.36 7.69 15.05; Ge12 10.85 7.69 15.02; Si160 7.55 7.70 17.28; H161 8.07 8.89 17.99; H162 6.06 7.74 17.29; H163 8.00 6.47 17.99", "saddle 1": "Ge11 8.33 7.69 15.04; Ge12 10.83 7.69 15.03; Si160 7.42 7.82 17.25; H161 6.26 8.84 17.10; H162 6.14 8.13 16.26; H163 6.64 6.56 17.49", "saddle 2": "Ge11 8.28 7.68 15.07; Ge12 10.83 7.69 14.99; Si160 8.77 7.83 17.38; H161 6.92 7.45 18.27; H162 6.84 6.85 17.80; H163 9.02 6.33 17.46", "the path's end": "Ge11 8.23 7.66 14.97; Ge12 11.43 7.72 15.18; Si160 9.62 7.56 16.83; H161 5.59 6.03 17.12; H162 6.14 5.59 16.88; H163 9.60 6.04 16.81"}, "notes_on_the_results": {"doubts": ["By the path's end, Ge11–Ge12 parted too. The equation doesn't show that, and the energies include it."]}, "run_times": ["relaxations with the learned potential PET-MAD and D3(BJ) (163 atoms): 66 s on 8 vCPUs (AMD EPYC).", "search for the step's paths with the learned potential PET-MAD and D3(BJ) (163 atoms): 3,853 s on 16 vCPUs (AMD EPYC).", "r²SCAN+rVV10 relaxation in our DFT code, with the learned potential PET-MAD choosing the steps, 2 runs (161 to 163 atoms): 55 to 83 s each on 16 vCPUs (AMD EPYC, Intel Xeon).", "r²SCAN+rVV10 single point in our DFT code, with a search for lower electronic states, 9 runs (161 to 163 atoms): 131 to 390 s each on 16 vCPUs (AMD EPYC, Intel Xeon).", "r²SCAN+rVV10 search for saddles and their ends in our DFT code, with the learned potential PET-MAD choosing the steps (163 atoms): 2,562 s on 16 vCPUs (AMD EPYC).", "r²SCAN+rVV10 relaxation of a molecule in our DFT code, with the learned potential PET-MAD choosing the steps (2 atoms): 20 s on 8 vCPUs (AMD EPYC).", "r²SCAN+rVV10 single point of a molecule in our DFT code, with a search for lower electronic states (2 atoms): 27 s on 8 vCPUs (AMD EPYC).", "rev-vdW-DF2 single point of a molecule in our DFT code, with a search for lower electronic states (2 atoms): 13 s on 8 vCPUs (AMD EPYC).", "RPBE single point of a molecule in our DFT code, with a search for lower electronic states (2 atoms): 8 s on 8 vCPUs (AMD EPYC).", "HSE06-D3(BJ) single point of a molecule in our DFT code, with a search for lower electronic states (2 atoms): 13 s on 8 vCPUs (AMD EPYC).", "ωB97M-V single point of a molecule in our DFT code, with a search for lower electronic states (2 atoms): 41 s on 8 vCPUs (AMD EPYC).", "rev-vdW-DF2 single point in our DFT code, with a search for lower electronic states (163 atoms): 94 s on 16 vCPUs (AMD EPYC).", "RPBE single point in our DFT code, with a search for lower electronic states (163 atoms): 80 s on 16 vCPUs (AMD EPYC).", "HSE06-D3(BJ) single point in our DFT code, with a search for lower electronic states (163 atoms): 25 s on one H100.", "ωB97M-V single point in our DFT code, with a search for lower electronic states (163 atoms): 70 s on one H200.", "rev-vdW-DF2 single points on 4 structures in our DFT code, with a search for lower electronic states (163 atoms): 466 s on 16 vCPUs (AMD EPYC).", "RPBE single points on 4 structures in our DFT code, with a search for lower electronic states (163 atoms): 303 s on 16 vCPUs (AMD EPYC).", "HSE06-D3(BJ) single points on 4 structures in our DFT code, with a search for lower electronic states (163 atoms): 80 s on one H200.", "ωB97M-V single points on 4 structures in our DFT code, with a search for lower electronic states (163 atoms): 289 s on one H200.", "r²SCAN+rVV10 force constants by finite differences in our DFT code, 5 runs (161 to 163 atoms): 344 to 584 s each on 16 vCPUs (AMD EPYC, Intel Xeon).", "r²SCAN+rVV10 force constants by finite differences in our DFT code (2 atoms): 27 s on 8 vCPUs (AMD EPYC).", "single points of a molecule or a capped cluster in HSE06-D3(BJ), ωB97M-V, r²SCAN+rVV10, in a triple-zeta basis, in our DFT code, 6 runs (2 to 26 atoms): 4 to 49 s each on 8 vCPUs (AMD EPYC, Intel Xeon).", "CCSD(T) of a molecule or a capped cluster in a triple-zeta basis, with MP2 in a quadruple-zeta one, in our DFT code, 5 runs (24 to 26 atoms): 170 to 286 s each on 32 vCPUs (AMD EPYC).", "CCSD(T) of a molecule or a capped cluster in a triple-zeta basis, with MP2 in a quadruple-zeta one, in our DFT code (2 atoms): 3 s on 8 vCPUs (AMD EPYC)."]}